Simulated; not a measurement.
{"formula": "Sc2OsGa", "space_group": "P4/mmm", "property": "Mössbauer parameters", "of": {"nucleus": "189Os"}, "method": {"name": "r²SCAN", "program": "dft", "known_error": "These runs use's own PAW data, which differ from the ground state's."}, "notes": ["The parameters are for atoms at rest. Velocities are for the γ ray of 36.2 keV. The coupling is eQVzz, for the ground level's tabulated quadrupole moment Q of +860 mb (Stone, IAEA, INDC(NDS)-0833, 2021).", "The isomer shift is against a source of ¹⁸⁹Ir, from the density at the nucleus by a straight line that is fitted to the measured shifts of 5 sites. So few sites, none of them in an alloy, make the known error itself unsure, and three of them are complex ions, which we calculated in salts of our own choice. We haven't compared this nucleus's calculated couplings with measured ones.", "Spin–orbit coupling is left out, which can move the gradients at and beside Os. In our tests it moved some heavy elements' by next to nothing, and Bi's in Bi₂Se₃ by over half."], "structure": {"cell": {"a": 3.297, "c": 6.465}, "sites": [["Sc", "2g", 0, 0, 0.2334], ["Os", "1c", 0.5, 0.5, 0], ["Ga", "1d", 0.5, 0.5, 0.5]], "relaxed_in": "r²SCAN", "starting_structure": "a calculated one from the Open Quantum Materials Database"}, "values": {"sites": {"Os": {"isomer_shift_mm_per_s": -1.04, "quadrupole_coupling_mm_per_s": 13.01, "Vzz_1e21_V_per_m2": 18.3, "asymmetry": 0, "Vzz_axis": "along c"}}}, "ground_state": {"method": "r²SCAN", "program": "dft", "energy_above_hull_meV_per_atom": 0, "magnetic_order": "none"}, "notes_on_the_results": {"notes": ["By Löwdin's projections in the DFT code, Os's d orbitals hold 7.17 electrons, and dxy + dx²−y² − (dxz + dyz)/2 − dz² is +0.01, with z along the axis of Vzz. These counts move charge from anions to cations, so they compare only between sites with like neighbours, and to about 0.03 electron. A positive imbalance makes Vzz more positive, but uneven p orbitals, which aren't counted, often outweigh it."]}, "run_times": {"this_property": ["r²SCAN single point with electric field gradients (4 atoms, 13,824 k-points): 85 s on 4 vCPUs (Intel Xeon).", "r²SCAN single point with electric field gradients on a coarser k-mesh as a check (4 atoms, 5,776 k-points): 52 s on 4 vCPUs (Intel Xeon).", "r²SCAN single point (4 atoms, 2,800 k-points): 30 s on 4 vCPUs (Intel Xeon).", "Together these used 11 vCPU-minutes."]}}